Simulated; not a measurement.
{"formula": "CsZn4P3", "space_group": "P4/mmm", "property": "lattice thermal conductivity", "of": {"temperature_K": 600}, "method": {"name": "the phonons' Boltzmann equation with three-phonon, four-phonon and isotope scattering, and wave-like tunnelling between branches, on forces from r²SCAN", "program": "The DFT code, phono3py 4.13 and FourPhonon 1.3, with our own scripts for the force constants", "known_error": "In our tests near 300 K, some in PBEsol, crystals that were too anharmonic for this method or had imaginary modes came out at 0.3 to 4 times the measured value."}, "notes": ["An element's sites are numbered in the order in which the structure lists them.", "Wavevectors q are in the reciprocal axes of the conventional cell."], "caution": "Some of these results are doubtful; see the notes after them.", "structure": {"cell": {"a": 4.056, "c": 10.421}, "sites": [["Cs", "1a", 0, 0, 0], ["Zn", "4i", 0, 0.5, 0.3491], ["P", "1b", 0, 0, 0.5], ["P", "2h", 0.5, 0.5, 0.227]], "relaxed_in": "r²SCAN", "starting_structure": "a measured one from the Crystallography Open Database"}, "values": {"conductivity_W_per_m_K": null}, "ground_state": {"method": "r²SCAN", "program": "dft", "energy_above_hull_meV_per_atom": 0, "magnetic_order": "none"}, "notes_on_the_results": {"notes": ["The conductivity isn't settled, since in displacements as large as thermal motion's at 600 K the cubic forces are 35.9% of the harmonic ones, and we trust force constants of the lattice at rest only up to 30%. The fitted force constants give no imaginary phonon.", "Its phonons' widths are on average 11.7% of their frequencies, where we trust this perturbation theory only up to 8%. The solution itself came to 1.02 W/(m K), as a mean over directions. That and the figures below may be far off, and count as no values. In our tests, crystals that were too anharmonic mostly came out at 0.4 to 0.9 times their measured conductivities, but CuI at 4 times. The force constants were fitted to the forces in 90 randomly displaced supercells, with Born charges found by perturbation theory with r²SCAN.", "By direction, the solution came to 1.25 W/(m K) in the plane of a and b, and 0.56 along c.", "The heat capacity is 1.90 MJ/(m³ K). In displacements as large as classical thermal motion's, the cubic forces are 36% of the harmonic ones. The strongest bonds set that figure, which says little of a loosely held atom. Over all the modes, most of which carry little heat, the phonons' widths are on average 11.7% of their frequencies. Four-phonon collisions make 25% of the scattering of those that carry the heat.", "Half of the heat is carried by phonons below 45 cm⁻¹, and nine tenths below 142, in a spectrum that reaches 323. Half is carried by free paths of over 5.7 nm, in modes that hold 1.7% of the heat capacity. Half is carried by phonons that are faster than 2.0 km/s, and half by those that live longer than 3.7 ps. These medians follow whichever modes still carry the heat, so more scattering can raise them. Those figures are of the mean over directions. In the worst one, half of the heat is carried by modes that hold 0.15% of the heat capacity, and the carriers' velocities have a median component that way of 1.5 km/s, and their lifetimes a median of 7.0 ps. In the best, those are 1.6%, 1.5 km/s and 3.1 ps.", "By frequency, in steps of 20 cm⁻¹ from zero, the shares of the heat are 10, 35, 19, 10, 7, 4, 4, 3, 1 and 1%, with 5% above 200. By branch, counted from the lowest at each wavevector, the first 6 carry 16, 22, 21, 5, 6 and 3%, and the other 18 together 28%.", "These are the 8 modes with the largest shares of the heat on this mesh of 1,125 wavevectors, each with its number of equivalent wavevectors, its frequency, speed and lifetime, and their joint share: branch 3 at q = (1/15, 0, 0), ×4, 26 cm⁻¹, 4.4 km/s, 16 ps, 5.7%; branch 2 at q = (1/15, 0, 1/5), ×8, 20 cm⁻¹, 2.2 km/s, 24 ps, 4.0%; branch 3 at q = (1/15, 0, 1/5), ×8, 33 cm⁻¹, 3.8 km/s, 6.9 ps, 3.4%; branch 3 at q = (0, 0, 1/5), ×2, 23 cm⁻¹, 3.4 km/s, 24 ps, 3.2%; branch 2 at q = (1/15, 0, 0), ×4, 13 cm⁻¹, 2.2 km/s, 31 ps, 2.8%; branch 3 at q = (1/15, 1/15, 0), ×4, 33 cm⁻¹, 3.8 km/s, 8.2 ps, 1.9%; branch 1 at q = (1/15, 1/15, 1/5), ×8, 22 cm⁻¹, 2.0 km/s, 14 ps, 1.8%; branch 3 at q = (1/15, 1/15, 1/5), ×8, 39 cm⁻¹, 3.4 km/s, 5.0 ps, 1.8%. The modes nearest Γ also stand for the longer waves that the mesh misses, so their shares, and those of the lowest frequencies, depend on the mesh. The four-phonon rates are sampled at random, so the lifetime and share of a mode that is scattered mostly that way can be far off.", "It would be 34% higher without four-phonon scattering, the same with one isotope of each element, and 1% lower by relaxation times, which treat every collision as resisting the flow. Tunnelling between modes gives 20% of it, or 0.20 W/(m K), which is left out of the shares of the heat above. Our own correction for the longest sound waves, which phono3py's mesh samples poorly, gives 9% of the conductivity. In grains of 100 nm, whose walls scatter every phonon, it is 0.90 W/(m K), or 88% as much. That includes 0.20 W/(m K) of tunnelling, which was calculated again with the walls' scattering added to the modes' widths. Of the heat in those grains, tunnelling aside, half is carried below 51 cm⁻¹ and nine tenths below 150, and the lowest three branches carry 53%. With tunnelling, the conductivity within such a grain is 1.12 W/(m K) along a, 1.12 along b and 0.46 along c. Tunnelling isn't calculated again for the mean values without four-phonon scattering and with one isotope of each element, but is held at 0.20 W/(m K).", "By the fitted force constants, the lowest optical mode at Γ is 50 cm⁻¹, moving the atoms mostly perpendicular to c, with 70% of its kinetic energy on Cs and 25% on Zn; and the lowest mode of the waves that double the cell, at Z, is 27 cm⁻¹, moving the atoms mostly perpendicular to c, with 77% of its kinetic energy on Zn and 23% on P (12% on P2 and 11% on P1). Under 40 cm⁻¹ the fit can be off by tens of cm⁻¹, and can hide a weak instability. A mode can be low because its atoms are heavy, so these shares needn't show which atom is held most loosely.", "At 600 K its phonons are strongly damped. Heat then also shifts their frequencies, which is left out, and can change the value by a third or more.", "A separate calculation of its harmonic spectrum, by frozen waves, found no imaginary mode at its own wavevectors.", "The remaining notes are on the crystal's structure and ground state.", "Learned potentials relaxed some other structures of this formula and put them higher, and DFT didn't calculate them, so one may still be lower.", "In r²SCAN, a gap as narrow as this crystal's is often half the real one, or less."]}, "run_times": {"this_property": ["Drawing of randomly displaced supercells: 1 s on 4 vCPUs (AMD EPYC).", "r²SCAN single point, 94 runs: from 9 s (24 atoms, 45 k-points) to 26 s (40 atoms, 48 k-points) on 16 vCPUs (AMD EPYC), summing to 25 min.", "r²SCAN DFPT permittivity and Born charges with their ground state (8 atoms, 256 k-points, further k-points of its own for the field's response): 37 s on 16 vCPUs (AMD EPYC).", "phono3py and FourPhonon, phonon Boltzmann transport with three-phonon scattering and randomly sampled four-phonon processes, after a fit of force constants to given forces (8 atoms, 1,125 three-phonon q-points): 2.7 min on 16 vCPUs (AMD EPYC).", "Together these used 7.5 vCPU-hours."]}}